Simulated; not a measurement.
{"formula": "W3NiB3", "space_group": "Cmcm", "property": "Seebeck coefficient against doping and temperature", "of": {"carriers": "electrons"}, "method": {"name": "Boltzmann equation at a constant relaxation time, on HSE06's bands with spin–orbit coupling, as our own script fitted them to its levels and r²SCAN's", "program": "The DFT code and BoltzTraP2 26.3.1", "known_error": "In our tests on five undoped semimetals at 300 K, it had the wrong sign in two, and missed the measured coefficients by 8 to 79 μV/K, while it gave another, Fe₂VAl, a false gap of about 1 eV. In later tests with the DFT code on ScAs and WSi₂, whose bands overlap by over 1 eV, it had the right signs, and missed their small coefficients by up to 7 μV/K. Our only test on a doped crystal whose bands overlap by over 0.1 eV in r²SCAN was Cu₃SbSe₄, which is really a semiconductor, and there it missed measured coefficients by up to 370 μV/K."}, "notes": ["Each mass is that of one parabolic band with as many electrons and the same conductivity or Seebeck coefficient. Those are of the electrons alone, and count the undoped crystal's own among them.", "The values without an axis are for grains of all orientations side by side.", "While one sign of carrier conducts, the coefficient depends on how the relaxation time changes with energy, and not on its length. The second set of values has scattering in proportion to the density of states, which in doped crystals missed measurements by more, nearly always falling short, and sometimes had the wrong sign. Among undoped semimetals it had the measured sign in CoSi, NbP, NbAs, TaAs and ScAs, but on r²SCAN's bands not in Fe₂VAl.", "Doping only moves the Fermi level in the static crystal's bands, which is crude at 10²¹ per cm³. Phonon drag and polarons are left out, and whether the crystal can be so doped or so heated isn't calculated."], "caution": "Some of these results are doubtful; see the notes after them.", "values": {"seebeck_coefficient_microvolt_per_K": null}, "structure": {"cell": {"a": 3.19, "b": 8.398, "c": 10.731}, "sites": [["W", "4c", 0, 0.0019, 0.25], ["W", "8f", 0, 0.2881, 0.1082], ["Ni", "4a", 0, 0, 0], ["B", "4c", 0, 0.7086, 0.25], ["B", "8f", 0, 0.4122, 0.6038]], "relaxed_in": "r²SCAN", "starting_structure": "a calculated one from the Materials Project"}, "ground_state": {"method": "r²SCAN", "program": "dft", "energy_above_hull_meV_per_atom": 0, "magnetic_order": "none"}, "notes_on_the_results": {"notes": ["The interpolation misses further points by about 18 meV and puts a band edge 58 meV beyond every calculated level, which is more than our check allows. So the figures are only a guide, and aren't counted as this crystal's values.", "The bands are r²SCAN's, corrected by a fit to HSE06's own levels at 65 k-points. Near the edges the fit misses a point that is left out of it by about 28 meV, on average.", "The bands have an overlap of 1.65 eV, against an overlap of 1.31 eV in r²SCAN with spin–orbit coupling. A narrow gap or an overlap can change much with the method, and these results with it. HSE06 was made self-consistent on a thin k-mesh, which can widen a narrow gap by about 0.05 eV.", "Within 0.3 eV of their bottom, the conduction bands have minima at a point near k = (0.1, 0.72, 0) (4 valleys), at a point near k = (0.17, 0.55, 0.5) (4 valleys, 0.06 eV higher), at a point near k = (0.12, 1, 0) (2 valleys, 0.09 eV higher), at a point near k = (0.28, 1, 0.5) (2 valleys, 0.10 eV higher) and further off at other points. Here k is in the reciprocal axes of the conventional cell. Near the conduction band's bottom the fit misses one of HSE06's own levels by 26 meV, so a valley there may be only the fit's, and the electrons' masses and coefficients may be well off. Valleys with a barrier of under 15 meV between them count as one.", "BoltzTraP2 interpolated the bands from 820 k-points that symmetry leaves distinct, and misses further points in and around the overlap by about 18 meV.", "If the real crystal has a gap, even HSE06 may leave it too narrow or closed, since the structure was relaxed without one, which can move the bonds that set it.", "The undoped crystal's own electrons and holes change the coefficient by 10 μV/K or more up to 10²¹ per cm³ at 300 K, up to 10²¹ at 600 K and up to 10²¹ at 900 K, and the second set's often at heavier doping and lower temperature too. Those values hang on the overlap, and on giving electrons and holes the same relaxation time.", "The undoped values hang on the overlap, and the coefficient above all on the assumption that electrons and holes have the same relaxation time.", "The highest power factor is sought among the dopings of 10¹⁷ to 10²¹ per cm³ that give the coefficient the carriers' own sign, and leave the Fermi level within 0.5 eV of the overlap. At 300, 600 and 900 K it is still rising at one of those limits. At 300, 600 and 900 K its coefficient is under 100 μV/K in size, so the carriers' own conduction of heat would leave a poor thermoelectric."]}, "run_times": {"this_property": ["r²SCAN+SOC single point with band energies, 14 runs (14 atoms, 450 k-points): from 27 s (bands at 21 k-points) to 55 s (bands at 94 k-points) on 16 vCPUs (AMD EPYC), summing to 9.0 min.", "Gaussian-process model of a hybrid's correction to the bands, 5 runs: 1 to 2 s each on 4 vCPUs (Intel Xeon), summing to 6 s.", "HSE06+SOC single point with band energies, 4 runs (14 atoms, 24 k-points, light settings): from 7.2 min (bands at 12 k-points) to 9.8 min (bands at 18 k-points) on 16 vCPUs (AMD EPYC), summing to 35 min.", "BoltzTraP2, band interpolation and Boltzmann transport (14 atoms, 16 bands, 820 irreducible k-points): 35 s on 4 vCPUs (Intel Xeon).", "BoltzTraP2, band interpolation and search for valleys (14 atoms, 16 bands, 820 irreducible k-points): 25 s on 4 vCPUs (Intel Xeon).", "Together these used 12 vCPU-hours."]}}